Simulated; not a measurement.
{"material": "amorphous Ta₇₇Y₂₃ oxide", "nominal_atomic_percent": {"O": 69.42, "Ta": 23.55, "Y": 7.03}, "how_its_cells_were_made": "The learned potential PET-MAD-S 1.6 cooled 6 melts of about 98 atoms (starting temperature 4200 to 4400 K) at 93 to 98 K/ps, with its pressure corrected to DFT's, to 45% of their starting temperature, and then to 300 K in a few ps. VASP, in r²SCAN+rVV10 without spin, then relaxed each glass's atoms and volume at 0 K. Springs kept the hot anions from pairing. So fast a quench leaves more disorder than a real glass has, and the composition may really crystallise or unmix.", "cell": "Number 6 of 6. One cell's values scatter about the glass's.", "atoms_in_the_cell": {"O": 68, "Ta": 23, "Y": 7}, "structure": {"method": "A learned potential's quench, last relaxed in r²SCAN+rVV10 by our DFT code.", "cubic_cell_side_angstrom": 10.857, "positions_angstrom": {"O": [[7.3, 8.72, 3.33], [7.13, 1.11, 7.78], [5.39, 5.14, 10.73], [7.92, 7.36, 6.56], [6.94, 10.12, 5.83], [9.98, 7.01, 10.12], [7.18, 3.61, 9.05], [2.16, 7.09, 3.54], [4.48, 2.22, 8.03], [9.59, 7.68, 2.4], [5.01, 0.16, 2.49], [4.91, 10.73, 8.86], [7.42, 0.7, 3.16], [9.91, 6.17, 7.56], [10.54, 1.0, 7.83], [10.41, 3.88, 6.5], [10.68, 0.73, 10.32], [4.71, 9.74, 6.59], [10.27, 9.02, 8.36], [4.06, 4.0, 5.83], [1.06, 10.3, 4.86], [1.33, 6.78, 8.42], [2.2, 0.92, 9.31], [5.46, 7.32, 5.56], [6.03, 5.15, 7.0], [3.28, 8.68, 1.43], [7.5, 3.08, 1.88], [3.17, 4.96, 1.48], [9.71, 10.23, 2.97], [9.35, 8.77, 4.96], [9.4, 0.76, 5.35], [3.37, 2.99, 10.59], [3.34, 9.61, 4.0], [4.09, 5.07, 8.58], [3.55, 0.03, 0.37], [3.47, 0.92, 6.17], [1.27, 2.91, 1.43], [2.2, 9.04, 9.33], [4.88, 3.06, 2.49], [7.44, 8.88, 8.42], [7.73, 6.82, 0.86], [9.76, 1.58, 1.56], [5.05, 7.59, 8.19], [5.78, 1.97, 5.5], [10.49, 6.13, 4.55], [10.11, 4.39, 0.75], [2.58, 8.06, 6.22], [2.79, 1.39, 2.97], [1.5, 4.93, 9.92], [0.83, 6.76, 1.11], [1.7, 5.19, 6.35], [8.68, 9.78, 0.6], [4.94, 6.68, 2.5], [2.04, 4.14, 3.85], [0.32, 9.25, 10.75], [10.23, 3.37, 3.79], [3.09, 6.89, 10.64], [10.24, 3.77, 9.01], [1.87, 3.28, 8.07], [1.36, 2.27, 5.64], [6.59, 5.02, 4.16], [1.47, 10.41, 7.17], [5.7, 1.54, 0.21], [7.9, 3.48, 6.06], [5.95, 8.99, 0.61], [8.68, 5.27, 2.54], [7.62, 6.35, 9.15], [1.19, 10.26, 2.07]], "Ta": [[10.34, 10.61, 1.19], [3.04, 2.71, 6.73], [6.26, 5.14, 8.94], [8.28, 10.3, 4.38], [0.7, 10.38, 9.02], [2.88, 9.79, 5.83], [0.46, 5.0, 8.0], [9.75, 6.3, 1.1], [3.16, 10.47, 2.31], [3.37, 4.9, 10.3], [0.3, 0.76, 6.02], [5.6, 0.71, 6.92], [6.21, 3.9, 5.58], [0.45, 4.53, 4.97], [4.1, 1.23, 9.88], [3.18, 6.89, 2.06], [6.22, 8.39, 6.84], [9.39, 3.33, 2.13], [7.49, 8.61, 1.44], [1.17, 7.52, 10.12], [2.75, 3.2, 2.44], [6.07, 1.62, 2.04], [8.87, 7.65, 8.32]], "Y": [[0.35, 8.47, 3.75], [4.34, 8.83, 10.02], [8.33, 6.81, 4.42], [0.92, 2.67, 10.13], [8.79, 2.6, 7.8], [3.79, 6.28, 6.63], [6.36, 5.09, 1.94]]}}, "density": {"method": "The volume that VASP's r²SCAN+rVV10 gave after the learned potential's quench.", "known_error": "It was 4% from the measured density (root mean square) in 45 oxide glasses and dense films.", "g_per_cm3": 7.62}, "thermal_conductivity": {"method": "Calculated by the harmonic theory of Allen and Feldman, in r²SCAN+rVV10 without spin, by our plane-wave PAW DFT code. That relaxed the cell's atoms again at its volume, to 0.003 eV/Å, and found its force constants by perturbation theory, at 500 eV and Γ. They were interpolated to 4×4×4 wavevectors, with the long-ranged forces of the Born charges. A mode's diffusivity sums its couplings to the others by the heat flux, and we gave that sum's delta function a Gaussian's standard deviation of 1.1 meV, which is four spacings of the lower half of the modes. The modes have Bose–Einstein statistics, and the structure is frozen at every temperature. Anharmonicity, the long free paths of sound waves, any electrons' heat and a film's interfaces are left out.", "known_error": "It usually reads low, and it failed its check on films. For about 55 bulk oxide glasses at room temperature, it gave a median 0.8 of the measured value, and 0.65 to 1.1 for eight in ten. About a quarter of those were measured as diffusivities, which we multiplied by our own heat capacities. For 19 oxide and nitride films the median was 0.8 too, but that range was 0.5 to 1.6, and it predicted the changes between one laboratory's films no better than assuming none. In–Zn and In–Ga–Zn oxides read 0.45 to 0.75, and no oxide of Hf or Zr could be checked. Other temperatures are nearly unchecked, and the cold values can be much lower still, as Si₃N₄'s was at 100 K.", "at_300_k_w_per_m_k": 0.762, "along_x_y_and_z_at_300_k_w_per_m_k": [0.814, 0.809, 0.665], "by_temperature_w_per_m_k": {"100 K": 0.395, "150 K": 0.535, "200 K": 0.636, "250 K": 0.709, "300 K": 0.762, "400 K": 0.831, "500 K": 0.87, "600 K": 0.893}}, "dielectric_response": {"method": "Perturbation theory in r²SCAN+rVV10 by our DFT code, on a shifted 2×2×2 mesh, with the ions' part from the harmonic modes at Γ. One soft mode can dominate that part in a cell.", "known_error": "These weren't themselves checked against measurements. In 356 oxide cells both constants were a median 2% above those of a method in VASP, whose static constant erred by about 25% against measured oxides. That one was 1.6 to 1.8 times too high for five of nine films with much La or Zr, and only 0.4 to 0.6 of the four highest measured constants, those of Nb₂O₅, SrTa₂O₆, LaLuO₃ and a bismuth borate.", "electronic_dielectric_constant": 4.39, "static_dielectric_constant": 20.6, "mean_born_charges_e": {"O": -2.44, "Ta": 5.94, "Y": 4.22}}, "run_times": ["r²SCAN+rVV10 relaxation, perturbation theory with a field and Allen–Feldman sums in our DFT code (98 atoms): 530 s on 16 vCPUs (AMD EPYC)."]}